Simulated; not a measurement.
{"formula": "CsRbFeCl4", "space_group": "P-1", "property": "electric field gradients and quadrupole couplings", "method": {"name": "r²SCAN+U+rVV10 (U = 2.5 eV on Fe)", "program": "dft", "known_error": "In our tests on 74 crystals, none a known magnet or with a U, 83 quadrupole couplings lay typically 10% from the measured ones, but small ones can be far off, and in four salts with nearly degenerate d orbitals Fe's Mössbauer splittings were mostly 1.6 to 3 times too large."}, "notes": ["The gradients are for atoms at rest. Vzz is the tensor's principal value of largest size. A coupling is the size of eQVzz/h, for the isotope's tabulated quadrupole moment Q (Stone, IAEA, INDC(NDS)-0833, 2021). A site's number counts its element's sites in the structure's order.", "The gradients are those of the magnetic state, whose order, uneven filling of the orbitals or slight distortion can give a site a gradient or an asymmetry that the structure's symmetry forbids. Where it makes a site's atoms differ, the largest is given. An NQR line leaves out the hyperfine field of that order, which would split it.", "The remaining notes are on the crystal's structure and ground state.", "In our tests on five chlorides and bromides, the gap in r²SCAN with a U was up to 1.5 eV too narrow.", "r²SCAN+U+rVV10 can choose the wrong magnetic order, or give one to a crystal that really has none.", "With a U, an order of the d orbitals can distort a crystal far more than it really does."], "caution": "Some of these results are doubtful; see the notes after them.", "values": {"sites": {"Cs": {"Vzz_1e21_V_per_m2": 2.33, "asymmetry": 0.63, "isotope": "133Cs", "quadrupole_coupling_size_MHz": 0.193, "highest_NQR_line_MHz": 0.04}, "Rb": {"Vzz_1e21_V_per_m2": -3.43, "asymmetry": 0.87, "isotope": "87Rb", "quadrupole_coupling_size_MHz": 11.1, "highest_NQR_line_MHz": 6.2}, "Fe": {"Vzz_1e21_V_per_m2": 19.0, "asymmetry": 0.13}, "Cl1": {"Vzz_1e21_V_per_m2": 6.76, "asymmetry": 0.26, "Vzz_axis": "towards a neighbouring Fe", "isotope": "35Cl", "quadrupole_coupling_size_MHz": 13.4, "highest_NQR_line_MHz": 6.75}, "Cl2": {"Vzz_1e21_V_per_m2": 6.75, "asymmetry": 0.25, "Vzz_axis": "towards a neighbouring Fe", "isotope": "35Cl", "quadrupole_coupling_size_MHz": 13.3, "highest_NQR_line_MHz": 6.74}, "Cl3": {"Vzz_1e21_V_per_m2": 7.59, "asymmetry": 0.26, "Vzz_axis": "towards a neighbouring Fe", "isotope": "35Cl", "quadrupole_coupling_size_MHz": 15.0, "highest_NQR_line_MHz": 7.58}, "Cl4": {"Vzz_1e21_V_per_m2": 6.61, "asymmetry": 0.19, "Vzz_axis": "towards a neighbouring Fe", "isotope": "35Cl", "quadrupole_coupling_size_MHz": 13.1, "highest_NQR_line_MHz": 6.57}}}, "structure": {"cell": {"a": 6.533, "b": 7.194, "c": 9.599, "alpha": 90.45, "beta": 106.15, "gamma": 90.38}, "sites": [["Cs", "2i", 0.2447, 0.2509, 0.1009], ["Rb", "2i", 0.1702, 0.7551, 0.4749], ["Fe", "2i", 0.3927, 0.2546, 0.7242], ["Cl", "2i", 0.2214, 0.512, 0.7756], ["Cl", "2i", 0.2301, 0.9913, 0.7806], ["Cl", "2i", 0.2523, 0.7538, 0.1558], ["Cl", "2i", 0.3139, 0.2526, 0.4701]], "relaxed_in": "r²SCAN+U+rVV10 (U = 2.5 eV on Fe)", "starting_structure": "a calculated one from the Alexandria database"}, "ground_state": {"method": "r²SCAN+U+rVV10", "program": "dft", "energy_above_hull_meV_per_atom": 31, "magnetic_order": "antiferromagnetic"}, "notes_on_the_results": {"notes": ["By Löwdin's projections, Cl1's p orbital along the axis of Vzz holds 1.80 electrons, and the two across it 1.90 each on average; Cl2's p orbital along the axis of Vzz holds 1.80 electrons, and the two across it 1.90 each on average; Cl3's p orbital along the axis of Vzz holds 1.78 electrons, and the two across it 1.90 each on average. These counts move charge from anions to cations, so they compare only between sites with like neighbours, and to about 0.03 electron. In our tests an imbalance of under 0.2 electron followed the gradient poorly.", "Where the asymmetry is near 1, Vzz's sign and axis say little.", "The remaining notes are on the crystal's structure and ground state.", "The crystal's relaxation began in space group P2_1/m with 14 atoms in the primitive cell, and didn't keep that symmetry.", "The electrons with a U may settle in several states, and this is the lowest that a search found in this cell."]}, "run_times": {"this_property": ["r²SCAN+U+rVV10 single point with electric field gradients (28 atoms, 48 k-points, spin-polarised): 3.8 min on 16 vCPUs (Intel Xeon).", "r²SCAN+U+rVV10 single point (28 atoms, 48 k-points, spin-polarised): 5.9 min on 16 vCPUs (Intel Xeon).", "Together these used 2.6 vCPU-hours."]}}